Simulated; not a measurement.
{"formula": "Na3Ba3Bi2As", "space_group": "P-62m", "property": "spin–orbit splittings at the band edges", "method": {"name": "r²SCAN with spin–orbit coupling", "program": "dft", "known_error": "In our tests on 11 semiconductors with no atom heavier than tellurium, r²SCAN's split-off energies were typically 5% under the measured ones (in Carrier and Wei, arXiv:cond-mat/0403409), while its gaps are usually too narrow, and its spin splittings have had only one test against measurement (Sakano et al., arXiv:1205.3005)."}, "notes": ["The bands, and so the gap, were made self-consistent with spin–orbit coupling, with no atom moved.", "The remaining notes are on the crystal's structure and ground state.", "The ground state's two gaps alone don't show whether spin–orbit coupling has inverted the bands.", "Without spin–orbit coupling, the gap in r²SCAN+rVV10 of a compound of Pb, Bi or Po can be far wider than the real one, as it is in PbTe and Bi₂Te₃.", "With spin–orbit coupling a gap in r²SCAN+rVV10 is usually too narrow, unless the bands are inverted, so it needn't be nearer the real one than the gap without."], "caution": "Some of these results are doubtful; see the notes after them.", "values": {"r²SCAN_gap_without_the_coupling_eV": 0.86, "r²SCAN_gap_with_the_coupling_eV": 0.6, "valence_top_at": "Γ", "conduction_bottom_at": "Γ", "valence_spin_splitting_meV": 0, "valence_spin_splitting_coefficient_α_eV_Å": "under 0.05", "conduction_spin_splitting_meV": 0, "conduction_spin_splitting_coefficient_α_eV_Å": "under 0.05"}, "structure": {"cell": {"a": 8.454, "c": 5.019}, "sites": [["Na", "3f", 0.2327, 0, 0], ["Ba", "3g", 0.6017, 0, 0.5], ["Bi", "2c", "1/3", "2/3", 0], ["As", "1b", 0, 0, 0.5]], "relaxed_in": "r²SCAN+rVV10", "starting_structure": "a calculated one from the Open Quantum Materials Database"}, "ground_state": {"method": "r²SCAN+rVV10", "program": "dft", "energy_above_hull_meV_per_atom": 21, "magnetic_order": "none"}, "notes_on_the_results": {"notes": ["In so narrow a gap the coupling may have inverted the bands, which this calculation doesn't check.", "Without the coupling, the valence edge at Γ has three levels within 500 meV. With it, the second pair of levels there lies 452 meV lower than the first, and the third 1.01 eV lower. The closest fit to one threefold level has a split-off energy of 689 meV. That doesn't count as a value, since levels so far apart may be unrelated, and fit by chance.", "Without the coupling, the conduction edge isn't a threefold level that lies clear of the other bands, so it gets no split-off energy.", "Spins at the valence edge: the band's two branches lie within 1 meV of each other. Near Γ they have no splitting that is linear in k, or one with a coefficient under 0.05 eV Å.", "Spins at the conduction edge: the band's two branches lie within 1 meV of each other. Near Γ they have no splitting that is linear in k, or one with a coefficient under 0.05 eV Å."]}, "run_times": {"this_property": ["r²SCAN single point, 2 runs (9 atoms): 12 s (45 k-points) and 20 s (200 k-points) on 4 vCPUs (Intel Xeon).", "r²SCAN single point with band energies, 2 runs (9 atoms, 96 k-points): 12 s (bands at 3 k-points) and 41 s (bands at 72 k-points) on 4 vCPUs (Intel Xeon).", "r²SCAN+SOC single point with band energies (9 atoms, 96 k-points, with a search for the band edges over many further k-points): 39 s on 16 vCPUs (Intel Xeon).", "Together these used 16 vCPU-minutes."]}}